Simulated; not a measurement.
{"formula": "CsNa(BH4)2", "space_group": "R-3m", "property": "electric field gradients and quadrupole couplings", "method": {"name": "r²SCAN", "program": "dft", "known_error": "In our tests on 74 crystals, 83 quadrupole couplings of various elements lay typically 10% from the measured ones, and within 25% four times in five, though small ones can be far off."}, "notes": ["The gradients are for atoms at rest. Vzz is the tensor's principal value of largest size. A coupling is the size of eQVzz/h, for the isotope's tabulated quadrupole moment Q (Stone, IAEA, INDC(NDS)-0833, 2021). A site's number counts its element's sites in the structure's order.", "Our tests had no ²H.", "The remaining notes are on the crystal's structure and ground state.", "The gap in r²SCAN is typically 20 to 30% too narrow, by our tests."], "values": {"sites": {"Cs": {"Vzz_1e21_V_per_m2": -5.39, "asymmetry": 0.0, "isotope": "133Cs", "quadrupole_coupling_size_MHz": 0.447, "highest_NQR_line_MHz": 0.096}, "Na": {"Vzz_1e21_V_per_m2": 0.054, "asymmetry": 0.0, "isotope": "23Na", "quadrupole_coupling_size_MHz": 0.136, "highest_NQR_line_MHz": 0.068}, "B": {"Vzz_1e21_V_per_m2": -0.38, "asymmetry": 0.0, "Vzz_axis": "along c (towards a neighbouring H)", "isotope": "11B", "quadrupole_coupling_size_MHz": 0.375, "highest_NQR_line_MHz": 0.187}, "H1": {"Vzz_1e21_V_per_m2": 1.85, "asymmetry": 0.0, "isotope": "2H", "quadrupole_coupling_size_MHz": 0.128, "highest_NQR_line_MHz": 0.096}, "H2": {"Vzz_1e21_V_per_m2": 1.79, "asymmetry": 0.03, "isotope": "2H", "quadrupole_coupling_size_MHz": 0.124, "highest_NQR_line_MHz": 0.094}}}, "structure": {"cell": {"a": 4.788, "c": 21.911}, "sites": [["Cs", "3a", 0, 0, 0], ["Na", "3b", 0, 0, 0.5], ["B", "6c", 0, 0, 0.2283], ["H", "6c", 0, 0, 0.1728], ["H", "18h", 0.1388, 0.8612, 0.2478]], "relaxed_in": "r²SCAN", "starting_structure": "a calculated one, made by putting other elements into a structure from the Materials Project or the Crystallography Open Database and relaxing it with the learned potential PET-OMat"}, "ground_state": {"method": "r²SCAN", "program": "dft", "energy_above_hull_meV_per_atom": 8, "magnetic_order": "none"}, "notes_on_the_results": {"notes": ["By Löwdin's projections, B's p orbital along the axis of Vzz holds 0.97 electrons, and the two across it 0.91 each on average. These counts move charge from anions to cations, so they compare only between sites with like neighbours, and to about 0.03 electron. In our tests an imbalance of under 0.2 electron followed the gradient poorly."]}, "run_times": {"this_property": ["r²SCAN single point with electric field gradients (12 atoms, 256 k-points): 7 s on 4 vCPUs (Intel Xeon).", "r²SCAN single point (12 atoms, 256 k-points): 7 s on 4 vCPUs (Intel Xeon).", "Together these used 56 vCPU-seconds."]}}